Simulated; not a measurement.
{"formula": "AgZn2", "space_group": "C2/m", "property": "optical response and colour of a metal", "method": {"name": "r²SCAN", "program": "dft", "known_error": "In our tests on 21 metals, its reflectance near 633 nm missed the measured one by 4 percentage points in the median, but by 19 to 28 in copper, TiN and AuAl₂, and in an earlier test by 38 in VN."}, "notes": ["The spectrum is that of independent particles, without local fields or spin–orbit coupling. The free electrons' damping isn't calculated, but taken as 0.1 eV. The transitions between bands are smeared by 0.1 eV, and their lifetimes, which would smooth peaks and dips, are left out.", "A reflectance is a flat surface's at normal incidence, and the colour is that of its mirror reflection in daylight. They and ε are means over polarisations. The film is free-standing and has that mean ε, and the sunlight is AM1.5G. The sphere is far smaller than the wavelength, and a value for a range is a mean over photon energy. The dip is the lowest clear local minimum from 390 to 750 nm, and its place is only rough.", "r²SCAN puts the filled d bands of Ag too high, so any transitions from them begin too low, in a true metal by some tenths of an eV.", "The lowest plasmon is taken as the first energy at which ε₁ rises through zero with an ε₂ under 2, or under 5 if that zero is sharp. The strongest peak of energy loss can lie far higher. Over 8 eV ε₁ often grazes zero, so the plasmon can be many eV wide, and another zero could have counted. Its energy hasn't been tested against measurement."], "values": {"unscreened_plasma_energy_of_free_electrons_eV": 8.61, "least_unscreened_plasma_energy_over_polarisations_eV": 8.05, "polarisation_of_plasmon_and_onset": "none, as they are those of the mean ε", "lowest_plasmon_eV": 9.99, "interband_onset_eV": null, "reflectance_percent": {"450 nm": 70, "550 nm": 63, "633 nm": 66, "650 nm": 68}, "permittivity_at_633_nm": {"ε1": -10, "ε2": 17}, "dip_in_reflectance": {"wavelength_nm": 540, "reflectance_percent": 63}, "interband_ε2": {"0.5 eV": 67, "0.75 eV": 27, "1 eV": 13, "1.25 eV": 13, "1.5 eV": 11, "2 eV": 17, "3 eV": 13, "5 eV": 2.6}, "plasmonic_quality_−ε1/ε2_at_633_nm": 0.62, "colour_CIELAB": {"L*": 84, "a*": 3, "b*": -4, "C*": 5}, "sunlight_absorbed_by_an_opaque_piece_percent": 21, "daylight_through_a_10_nm_film_percent": 21, "width_of_hyperbolic_range_eV": 0.0, "absorption_of_a_small_sphere_in_water_um2_per_um3": {"400 to 700 nm": 12, "700 to 1350 nm": 2.6}, "mean_interband_ε2_from_800_to_2500_nm": 21}, "structure": {"cell": {"a": 10.115, "b": 2.829, "c": 6.537, "beta": 104.28}, "sites": [["Ag", "4i", 0.0287, 0, 0.2974], ["Zn", "4i", 0.3057, 0, 0.3622], ["Zn", "4i", 0.3555, 0, 0.9722]], "relaxed_in": "r²SCAN", "starting_structure": "a calculated one from the Alexandria database"}, "ground_state": {"method": "r²SCAN", "program": "dft", "energy_above_hull_meV_per_atom": 18, "magnetic_order": "none"}, "notes_on_the_results": {"notes": ["The free electrons' plasma energy is 8.61 eV (8.9 at 36° from c, 8.8 along b and 8.1 at 22° from a). With the transitions between bands, the lowest plasmon lies at 9.99 eV, where the mean ε₁ rises through zero and ε₂, with the free electrons' part, is 1.7.", "Up to 8 eV, the mean ε₂ of the transitions between bands has a local peak of 20 at 2.4 eV. It is already over 1 at 0.3 eV, the lowest energy that is looked at, so no onset is given. A clear window, in which it stays under 1 just above the plasmon, is looked for only where the plasmon lies under 5 eV.", "At 633 nm, depending on the polarisation, the reflectance runs from 63 to 72%, a contrast of 9 points.", "The absorption of a small sphere of it in water has no strong, clear peak between 0.5 and 5 eV, but rises to 191 μm² per μm³ by 5 eV. The sphere's plasmon needs ε₁ near −3.5 and a small ε₂.", "The remaining notes are on the crystal's structure and ground state.", "The crystal lies 18 meV per atom above another structure of this formula, one built by analogy with a form of AgBe₂, in space group Fd-3m."]}, "run_times": {"this_property": ["r²SCAN single point with independent-particle optics (6 atoms, 768 k-points, 73 bands, k·p interpolation between the k-points): 2.1 min on 4 vCPUs (AMD EPYC)."]}}